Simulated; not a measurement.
{"formula": "BaCeAuSe3", "space_group": "Cmcm", "property": "effective masses", "method": {"name": "r²SCAN+rVV10 without spin–orbit coupling or phonons, as the bare bands' conductivity masses, averaged over each edge's carriers at 300 K", "program": "The DFT code and BoltzTraP2 26.3.1", "known_error": "We have no test on magnets or on bands as narrow as its holes', whose masses depend strongly on the functional, and whose real carriers often hop as small polarons."}, "notes": ["A carrier's mass is the harmonic mean over directions.", "The distance to the next band is the least at one k-point, among the states within 0.1 eV of the edge.", "The masses are averaged over magnetic domains.", "Spin–orbit coupling on its heavy atoms can change the masses markedly.", "The moments are held in their order, which a real crystal may have lost at 300 K. Another order, even of nearly the same energy, can halve or double a heavy mass.", "Values are capped at 50 mₑ. A heavier mass is only rough, and the interpolation's noise can make it far too light.", "The remaining notes are on the crystal's structure and ground state.", "r²SCAN leaves the 4f electron of trivalent Ce at the Fermi level, which can make an insulator a metal. A partly filled 4f shell has several states in r²SCAN, and a calculation can end in one that is up to 0.1 eV per atom above the lowest.", "r²SCAN+rVV10 can choose the wrong magnetic order, or give one to a crystal that really has none."], "caution": "Some of these results are doubtful; see the notes after them.", "structure": {"cell": {"a": 4.314, "b": 14.122, "c": 10.953}, "sites": [["Ba", "4c", 0, 0.2495, 0.25], ["Ce", "4a", 0, 0, 0], ["Au", "4c", 0, 0.5342, 0.25], ["Se", "4c", 0, 0.9201, 0.25], ["Se", "8f", 0, 0.3579, 0.5574]], "relaxed_in": "r²SCAN+rVV10", "starting_structure": "a calculated one from the Open Quantum Materials Database"}, "values": {"electron_mass_mₑ": 1.6, "electron_masses_by_direction_mₑ": {"along a": 0.98, "along b": 1.9, "along c": 2.8}, "electron_density_of_states_mass_mₑ": 1.7, "effective_density_of_conduction_states_at_300_K_per_cm3": 5.6e+19, "distance_to_the_next_conduction_band_of_its_spin_eV": 0.0, "hole_mass_mₑ": "over 50", "hole_masses_by_direction_mₑ": {"along a": "over 50", "along c": "over 50", "along b": "over 50"}, "hole_density_of_states_mass_mₑ": 31, "effective_density_of_valence_states_at_300_K_per_cm3": 4.3e+21, "distance_to_the_next_valence_band_of_its_spin_eV": 0.0}, "ground_state": {"method": "r²SCAN+rVV10", "program": "dft", "energy_above_hull_meV_per_atom": 0, "magnetic_order": "antiferromagnetic", "kind_of_order_is_decided_in_this_method": false}, "notes_on_the_results": {"notes": ["Holes: 420 mₑ along a, 770 along c and 940 along b, with a harmonic mean of 630. Their density-of-states mass, with all bands and valleys, is 31.0 mₑ. At the edge's own wavevector, the next band of its spin lies 0.01 eV lower. Among the states within 0.1 eV of the edge, that vertical distance falls to zero.", "The gap of these bands, 0.83 eV, is well under HSE06's, 2.14, so their edges may be other states than the real ones, or have other shapes.", "The conduction band may be cerium's 4f, which r²SCAN misplaces.", "The magnetic cell is twice as large as the crystal's primitive cell. That folds the bands, so the next band can be the same one, brought from another wavevector.", "The remaining notes are on the crystal's structure and ground state.", "The magnetic order is undecided, since the states that were compared may fill their orbitals differently.", "Beside the open 4f shell of trivalent Ce, the gap in r²SCAN+rVV10 usually opens at the 4f levels, and one of this size was typically a third of HSE06's in our tests."]}, "run_times": {"this_property": ["r²SCAN+rVV10 single point with band energies, 7 runs (24 atoms, 60 k-points, spin-polarised): from 42 s (bands at 5 k-points) to 8.0 min (bands at 158 k-points) on 16 vCPUs, summing to 27 min.", "BoltzTraP2, band interpolation and Boltzmann transport (24 atoms, 20 bands, 303 irreducible k-points): 17 s on 4 vCPUs (AMD EPYC).", "Together these used 7.2 vCPU-hours."]}}